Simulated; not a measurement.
{"formula": "TiWIr6", "space_group": "P4/mmm", "property": "orbital make-up of the electronic states", "method": {"name": "r²SCAN, with Löwdin's projections of the states", "program": "our DFT code", "known_error": "In our tests on 61 crystals, our DFT code and VASP agreed within 0.05 eV on a centre and 1 point on a share nine times in ten, but another choice of orbitals often changes a share by 10 to 60% of itself, and typically moves a centre by 0.1 eV, or by 0.3 for an early metal's d and 0.7 for a metal's p."}, "notes": ["Our DFT code projects the states on free atoms' orbitals, made orthogonal by Löwdin's method, and our own script averages over energy, so counts and shares are approximate.", "A shell's centre is the mean energy of the middle 80% of its filled states, over all its element's atoms, and its marks are the means around their 10% and 90% points. Its count includes its share of the bonds, so a formally empty shell has one too.", "Energies are from the Fermi level, and states are counted down to −12 eV, or −17 for Ti 3d and W 5d. A shell may have gaps between its marks, so its centre is a mean and needn't be a level. Weight in a distant band can pull a mark far out, and the centre too.", "Densities of states are of both spins, and are converged to about 5%, except beside narrow peaks and in dips. Those at the Fermi level are averaged over about 0.1 eV, so beside a steep edge they take in its tail.", "The rest of the states lies in shells that aren't named, such as most elements' outer s, or in no orbital, as between the atoms. Most metals' empty p shells aren't projected on, so their neighbours' counts and shares take in part of that weight.", "These states are calculated without spin–orbit coupling, which would split Ir 5d and W 5d."], "structure": {"cell": {"a": 5.457, "c": 3.862}, "sites": [["Ti", "1a", 0, 0, 0], ["W", "1c", 0.5, 0.5, 0], ["Ir", "2f", 0, 0.5, 0], ["Ir", "4k", 0.2519, 0.2519, 0.5]], "relaxed_in": "r²SCAN", "starting_structure": "a calculated one from the Alexandria database"}, "values": {"filled_shells": {"Ti 3d": {"electrons_per_atom": 2.8, "centre_eV": -2.99, "lower_mark_eV": -6.2, "upper_mark_eV": -0.9}, "W 5d": {"electrons_per_atom": 4.8, "centre_eV": -4.12, "lower_mark_eV": -6.9, "upper_mark_eV": -1.3}, "Ir 5d": {"electrons_per_atom": 7.9, "centre_eV": -3.75, "lower_mark_eV": -6.5, "upper_mark_eV": -1.1}}, "states_at_the_fermi_level_per_eV_per_atom": 0.28, "mean_states_per_eV_per_atom_in_ranges_from_the_fermi_level": {"−1.5 to 0 eV": 0.75, "−0.3 to 0 eV": 0.37, "0 to 0.3 eV": 0.29, "0 to 1.5 eV": 0.78}, "shares_at_the_fermi_level_percent": {"Ir 5d": 76, "W 5d": 8, "Ti 3d": 7, "the rest": 9}, "states_at_the_fermi_level_per_eV_per_atom_of_its_element": {"Ti 3d": 0.15, "W 5d": 0.18, "Ir 5d": 0.29}}, "ground_state": {"method": "r²SCAN", "program": "our DFT code", "energy_above_hull_meV_per_atom": 0, "magnetic_order": "none"}, "notes_on_the_results": {"notes": ["Within 1.5 eV of the Fermi level the density of states, per eV and atom and averaged over about 0.1 eV, is highest (1.36) at the upper end of that range. Within 1.5 eV of the Fermi level it is lowest (0.27) at +0.05 eV."]}, "run_times": {"this_property": ["Our DFT code, r²SCAN single point with density of states (8 atoms, 441 k-points, 2,448-point k-mesh for the density of states): 53 s on 4 vCPUs (AMD EPYC)."]}}